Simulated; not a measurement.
{"formula": "C9H10AgNO2", "space_group": "P2_1", "property": "relaxed structure and formation energy", "method": {"name": "r²SCAN+rVV10", "program": "dft", "known_error": "On molecular and organic crystals with hydrogen in our tests, none with a Hubbard U, it put 14 formation energies 0.1 eV per atom below their measured enthalpies, and made volumes 5% too small, on average. Its competing phases and elements may have used one too. Put on one zero, their energies agreed within 0.13 meV per atom in nine of ten, but about one magnetic run in fifty ended in another state."}, "notes": ["The hull is built from a list of measured and predicted phases of these elements, in the same method. Most of those were relaxed by a learned potential and then loosely by DFT, which in a few left the potential's cell as it was.", "In our tests the cohesive energies of 22 transition metals missed by 0.4 eV per atom on average, and a compound carries its elements' errors in proportion.", "The formation energy leaves out zero-point energy, which matters with so much hydrogen, and in our tests those of compounds rich in N–H bonds lay 0.06 to 0.19 eV per atom below their measured enthalpies.", "An organic compound can lie far above the hull and still keep, since its bonds change only over high barriers.", "The groups are judged by their atoms' distances, and leave out bonds to metals.", "A label such as C1 counts that element's sites, in the structure's order.", "The formation energy is relative to fcc Ag, graphite, O₂ molecules, N₂ molecules and H₂ molecules.", "Our list of phases has no other structure of this formula, so none was compared.", "r²SCAN+rVV10 puts Cu's and Ag's filled d levels too high, so such a compound's gap is typically 0.6 to 1.1 eV too narrow, and can close."], "structure": {"cell": {"a": 7.23, "b": 6.264, "c": 9.706, "beta": 105.96}, "sites": [["Ag", "2a", 0.077, -0.0081, 0.1127], ["C", "2a", 0.0435, 0.4342, 0.2689], ["C", "2a", 0.0524, 0.1348, 0.4257], ["C", "2a", 0.0513, 0.7644, 0.6862], ["C", "2a", 0.2365, 0.4768, 0.3367], ["C", "2a", 0.2433, 0.1797, 0.4954], ["C", "2a", 0.2636, 0.7285, 0.7482], ["C", "2a", 0.3161, 0.5214, 0.8346], ["C", "2a", 0.3358, 0.3512, 0.4516], ["C", "2a", 0.465, 0.0141, 0.112], ["O", "2a", 0.385, 0.1076, -0.0022], ["O", "2a", 0.3766, 0.921, 0.1919], ["N", "2a", 0.2292, 0.516, 0.9552], ["H", "2a", 0.02, 0.5033, 0.5386], ["H", "2a", 0.0374, 0.0371, 0.8171], ["H", "2a", 0.2821, 0.64, 1.0228], ["H", "2a", 0.2771, 0.3786, 1.0104], ["H", "2a", 0.2647, 0.3827, 0.7667], ["H", "2a", 0.3072, 0.6115, 0.3021], ["H", "2a", 0.3191, 0.0842, 0.5866], ["H", "2a", 0.3267, 0.8629, 0.8172], ["H", "2a", 0.3325, 0.7201, 0.661], ["H", "2a", 0.4829, 0.3884, 0.5098]], "relaxed_in": "r²SCAN+rVV10", "before_relaxation": {"source": "a measured one from the Crystallography Open Database", "space_group": "P2_1", "cell": {"a": 7.224, "b": 6.405, "c": 10.162, "beta": 106.69}, "sites": [["Ag", "2a", 0.0695, 0, 0.1159], ["C", "2a", 0.0362, 0.4274, 0.2676], ["C", "2a", 0.0425, 0.1446, 0.4242], ["C", "2a", 0.0573, 0.7656, 0.6867], ["C", "2a", 0.2294, 0.4683, 0.333], ["C", "2a", 0.2357, 0.1854, 0.4896], ["C", "2a", 0.2722, 0.731, 0.7488], ["C", "2a", 0.324, 0.5284, 0.8321], ["C", "2a", 0.3292, 0.3472, 0.4439], ["C", "2a", 0.4557, 0.0141, 0.1202], ["O", "2a", 0.366, 0.1011, 0.0117], ["O", "2a", 0.3726, 0.9086, 0.1937], ["N", "2a", 0.2402, 0.5171, 0.9464], ["H", "2a", 0.0202, 0.5361, 0.5452], ["H", "2a", 0.0307, 0.0086, 0.8067], ["H", "2a", 0.249, 0.6291, 0.995], ["H", "2a", 0.26, 0.4031, 0.993], ["H", "2a", 0.275, 0.4061, 0.77], ["H", "2a", 0.292, 0.5767, 0.3024], ["H", "2a", 0.3026, 0.1043, 0.564], ["H", "2a", 0.3252, 0.8481, 0.8082], ["H", "2a", 0.3333, 0.729, 0.6754], ["H", "2a", 0.4587, 0.3746, 0.4877]]}}, "values": {"formation_energy_eV_per_atom": -0.216, "energy_above_hull_meV_per_atom": 170, "cohesive_energy_eV_per_atom": 4.84, "band_gap_eV": 3.74, "gap_is_direct": false, "least_direct_gap_eV": 3.8, "density_g_per_cm3": 2.14, "volume_Å3_per_atom": 9.19, "magnetic_order": "none", "covalent_groups_of_non_metals_per_formula_unit": {"C9H10NO2": 1}, "dimensions_of_bonding": 1, "is_polar": true, "nearest_neighbours_Å": {"N–H": 1.02, "C–H": 1.08, "C–O": 1.25, "C–C": 1.39, "Ag–N": 2.13}, "neighbours": {"Ag": "1 N at 2.13 Å, 1 O at 2.14 Å (N–Ag–O 171°) and 2 C at 2.81 and 2.93 Å [AgNOC₂, with angles of 25 to 171°; 1 more O at 2.84 Å]", "C1, C2, C4, C5 and C8": "1 H at 1.08 to 1.09 Å and 2 C at 1.39 to 1.40 Å (C–C–C 120 to 121°)", "C3": "3 C (2 at 1.40 and 1 at 1.50 Å) and 1 Ag at 2.93 Å", "C6": "2 H at 1.09 and 1.10 Å (108° apart) and 2 C at 1.50 and 1.53 Å (C–C–C 115°)", "C7": "1 H at 1.09 Å, 1 N at 1.47 Å and 2 C at 1.52 and 1.53 Å", "C9": "2 O at 1.25 and 1.27 Å (125° apart) and 1 C at 1.52 Å", "O1": "1 C at 1.25 Å", "O2": "1 C at 1.27 Å and 1 Ag at 2.14 Å (C–O–Ag 108°)", "N": "2 H at 1.02 Å (107° apart), 1 C at 1.47 Å and 1 Ag at 2.13 Å (C–N–Ag 113°)", "H1, H2, H5, H6, H7, H8, H9 and H10": "1 C at 1.08 to 1.10 Å", "H3": "1 N at 1.02 Å, facing 1 O at 2.38 Å (N–H···O 174°)", "H4": "1 N at 1.02 Å, facing 1 O at 1.89 Å (N–H···O 144°)"}, "shortest_distances_of_other_pairs_Å": {"Ag–Ag": 3.81}, "lowest_mixture_of_other_formulas": [{"formula": "C", "share_of_atoms": 0.359}, {"formula": "NH3·H2O", "space_group": "Pbca", "share_of_atoms": 0.304, "formation_energy_eV_per_atom": -0.675}, {"formula": "CH4", "space_group": "I-43m", "share_of_atoms": 0.163, "formation_energy_eV_per_atom": -0.258, "structure_is_from": "the Materials Project"}, {"formula": "H2O", "space_group": "R-3", "share_of_atoms": 0.13, "formation_energy_eV_per_atom": -1.067, "structure_is_from": "the Materials Project"}, {"formula": "Ag", "share_of_atoms": 0.043}], "energy_above_that_mixture_meV_per_atom": 170}, "measured": ["Measured at 292 K: a = 7.224 Å, b = 6.405 Å, c = 10.162 Å and β = 106.69° (Acta Crystallographica E, 2006; COD 2209589). The relaxed volume is 6.2% smaller. In the measured cell, the relaxed fractional coordinates put every atom but H within 0.23 Å of its measured place, and every H within 0.33 Å. A measured place of H is often rough, above all where it was found with X-rays, which hardly see H and put it too near the atom that it is bonded to.", "Measured: volume 9.79 Å³/atom (292 K, diffraction)."], "notes_on_the_results": {"notes": ["DFT reaches this structure both by itself and after a learned potential has taken the relaxation's first steps. No distortion of lower symmetry was looked for, except any that an order of spins or orbitals brings, so the crystal may be unstable against one.", "Its volume ends 6% smaller than in the measured structure from which it began. The calculation leaves out thermal and zero-point expansion.", "The strongest bonds, judged by their lengths, form chains, and the shortest contact between those is O–H at 1.89 Å. Between atoms other than H it is O–N at 2.78 Å.", "No moments survive from a start with parallel spins.", "The band gap is indirect, from Γ to a point near k = (0.32, 0, 0.19). The least direct gap lies at Γ. Here k is in the reciprocal axes of the conventional cell."]}, "run_times": {"relaxation_and_ground_state": ["The learned potential PET-MAD, first guess at the structure, which DFT may not use (46 atoms): 25 s on 4 vCPUs (Intel Xeon).", "r²SCAN+rVV10 single point, 2 runs (46 atoms, 24 k-points, spin-polarised): 17 to 18 s each on 16 vCPUs (AMD EPYC).", "r²SCAN+rVV10 relaxation, 3 runs (46 atoms): from 16 s (12 k-points, 10 steps) to 38 s (24 k-points, 14 steps) on 16 vCPUs (AMD EPYC), summing to 84 s.", "r²SCAN+rVV10 single point with band energies, 2 runs (46 atoms, 24 k-points): 17 s (bands at 27 k-points) and 30 s (bands at 71 k-points) on 16 vCPUs (AMD EPYC).", "Together these used 46 vCPU-minutes."]}}